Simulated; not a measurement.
{"formula": "TmAlGe", "space_group": "Cmcm", "property": "relaxed structure and formation energy", "method": {"name": "r²SCAN", "program": "our DFT code", "known_error": "On compounds of trivalent lanthanides with 4f in the core in our tests, it missed measured volumes by 1.5% and five formation enthalpies by 0.1 eV per atom on average. Its competing phases and elements may have used one too. Put on one zero, their energies agreed within 0.13 meV per atom in nine of ten, but about one magnetic run in fifty ended in another state."}, "notes": ["A learned potential took the relaxation's first steps, and DFT finished it. No distortion of lower symmetry was looked for, except any that an order of spins or orbitals brings, so the crystal may be unstable against one.", "The hull is built from a list of measured and predicted phases of these elements, in the same method. Most of those were relaxed by a learned potential and then loosely by DFT, which in a few left the potential's cell as it was.", "The states at the Fermi level are averaged over about 0.1 eV.", "The formation energy is relative to hcp Tm (taken without spin, though weak 5d moments would lower it by about 25 meV per atom), fcc Al and diamond Ge.", "Tm is calculated as trivalent, with its 4f electrons held in the core, so their moment and levels are left out. Its PAW file is pslibrary's, regenerated with an added f projector that was set by agreement with VASP.", "Holding 4f in the core leaves false steps in formation energy from one lanthanide to the next. The energy above the hull mostly cancels these steps. A frozen 4f shell overstates the lanthanides' contraction. In our r²SCAN tests against measured cells, insulators' volumes were typically 2% too large with Pr or Nd and 1 to 2% too small with Dy to Tm, against 0.5% too large with Y, La or Lu."], "structure": {"cell": {"a": 4.004, "b": 10.286, "c": 5.67}, "sites": [["Tm", "4c", 0, 0.3108, 0.25], ["Al", "4a", 0, 0, 0], ["Ge", "4c", 0, 0.6081, 0.25]], "relaxed_in": "r²SCAN", "before_relaxation": {"source": "a calculated one from the Materials Project", "space_group": "Cmcm", "cell": {"a": 3.996, "b": 10.28, "c": 5.68}, "sites": [["Tm", "4c", 0, 0.3099, 0.25], ["Al", "4a", 0, 0, 0], ["Ge", "4c", 0, 0.6069, 0.25]]}}, "values": {"formation_energy_eV_per_atom": -0.706, "energy_above_hull_meV_per_atom": 0, "band_gap_eV": 0.0, "states_at_fermi_level_per_eV_per_atom": 0.25, "unenhanced_sommerfeld_coefficient_mJ_per_K2_per_mol_of_atoms": 0.58, "density_g_per_cm3": 7.64, "volume_Å3_per_atom": 19.46, "magnetic_order_without_4f_moments": "none", "dimensions_of_bonding": 3, "is_polar": false, "nearest_neighbours_Å": {"Al–Ge": 2.69, "Tm–Ge": 2.89}, "neighbours": {"Tm": "5 Ge (2 at 2.89, 2 at 2.96 and 1 at 3.06 Å), 6 Al (4 at 3.13 and 2 at 3.50 Å) and 4 Tm at 3.69 Å", "Al": "4 Ge at 2.69 Å, 2 Al at 2.83 Å and 6 Tm (4 at 3.13 and 2 at 3.50 Å)", "Ge": "4 Al at 2.69 Å and 5 Tm (2 at 2.89, 2 at 2.96 and 1 at 3.06 Å)"}, "shortest_distances_of_other_pairs_Å": {"Ge–Ge": 3.6}, "lowest_mixture_of_other_formulas": [{"formula": "Tm3Al2Ge4", "space_group": "C2/m", "share_of_atoms": 0.5, "formation_energy_eV_per_atom": -0.7, "structure_is_from": "Alexandria"}, {"formula": "Tm2AlGe2", "space_group": "Immm", "share_of_atoms": 0.278, "formation_energy_eV_per_atom": -0.795, "structure_is_by_analogy": true}, {"formula": "TmAl3", "space_group": "Pm-3m", "share_of_atoms": 0.222, "formation_energy_eV_per_atom": -0.455, "structure_is_from": "the Materials Project"}], "energy_above_that_mixture_meV_per_atom": -34}, "notes_on_the_results": {"notes": ["Learned potentials relaxed some other structures of this formula and put them higher, and DFT didn't calculate them. The nearest is in space group I4_1md, and is estimated to lie about 80 meV per atom higher.", "The relaxed crystal is itself among the listed phases, one from the Materials Project, and the Materials Project or the COD lists a sample in its space group.", "No lower state came from starting with parallel spins.", "Its electrons could fill whole bands, but these overlap the next by at least 1.94 eV."]}, "run_times": {"relaxation_and_ground_state": ["The learned potential PET-OMat, first guess at the structure, which DFT may not use (6 atoms): 14 s on 4 vCPUs (AMD EPYC).", "Our DFT code, r²SCAN single point, 5 runs (6 atoms): from 7 s (300 k-points, light settings) to 14 s (750 k-points) on 4 vCPUs (AMD EPYC), summing to 53 s.", "Our DFT code, r²SCAN relaxation (6 atoms, 320 k-points, 6 steps): 27 s on 4 vCPUs (AMD EPYC).", "Our DFT code, r²SCAN single point with band energies (6 atoms, 384 k-points, bands at 330 k-points): 9 s on 16 vCPUs (AMD EPYC).", "Together these used 8.7 vCPU-minutes."]}}